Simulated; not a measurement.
{"formula": "Tl2Pt2O7", "space_group": "Fd-3m", "property": "lattice thermal conductivity", "of": {"temperature_K": 600}, "method": {"name": "the phonons' Boltzmann equation with three-phonon, four-phonon and isotope scattering, and wave-like tunnelling between branches, on forces from r²SCAN", "program": "The DFT code, phono3py 4.13 and FourPhonon 1.3, with our own scripts for the force constants", "known_error": "In our test of r²SCAN near 300 K on 44 crystals that are bonded in three dimensions, it lay typically 13% above single crystals' measured values and 50% above polycrystals', and one in ten was off by a factor of 2."}, "notes": ["The crystal is taken as perfectly ordered, and any mixing of its elements on one kind of site, as in a solid solution, would usually lower the conductivity, and greatly if their masses differ widely.", "The conductivity is a mean over directions, for the perfect lattice as it is at 0 K, whether or not that survives to this temperature.", "The force constants were fitted to the forces in 32 randomly displaced supercells, with Born charges found by perturbation theory with r²SCAN.", "The strongest bonds set the cubic forces' share, which says little of a loosely held atom.", "The carriers' medians are weighted by the heat that each mode carries, and that of the free path needn't be the product of the other two. These medians follow whichever modes still carry the heat, so more scattering can raise them.", "Branches are counted from the lowest at each wavevector.", "The phonons' mesh has 343 wavevectors, and a listed mode's share of the heat is that of all its equivalent wavevectors together. The modes nearest Γ also stand for the longer waves that the mesh misses, so their shares, and those of the lowest frequencies, depend on the mesh.", "Tunnelling between branches is in the conductivity, and is left out of the shares of the heat and of the medians.", "Wavevectors q are in the reciprocal axes of the conventional cell.", "The vibrations are calculated without spin–orbit coupling, which can shift them with such heavy atoms.", "The remaining notes are on the crystal's structure and ground state.", "With spin–orbit coupling a gap in r²SCAN is usually too narrow, so it needn't be nearer the real one than the gap without."], "caution": "The crystal's structure or ground state is in some doubt; see the notes after the results.", "values": {"conductivity_W_per_m_K": 5.0, "isotopically_pure_conductivity_W_per_m_K": 5.0, "conductivity_in_100_nm_grains_W_per_m_K": 3.2, "frequency_below_which_heat_is_carried_in_100_nm_grains_cm-1": {"50%": 69, "90%": 317}, "percent_of_heat_by_the_lowest_three_branches_in_100_nm_grains": 47, "lattice_thermal_diffusivity_mm2_per_s": 1.6, "isochoric_heat_capacity_MJ_per_m3_K": 3.18, "heat_carriers": {"median_free_path_nm": 38, "median_speed_km_per_s": 2.7, "median_lifetime_ps": 15, "percent_of_heat_capacity_that_carries_half_the_heat": 0.51}, "frequency_below_which_heat_is_carried_cm-1": {"50%": 49, "90%": 189}, "percent_of_heat_by_frequency_cm-1": {"0 to 50": 52, "50 to 100": 26, "100 to 150": 6, "150 to 200": 7, "200 to 250": 1, "250 to 300": 1, "300 to 350": 1, "350 to 400": 1, "over 400": 5}, "percent_of_heat_by_branch": {"1": 24, "2": 21, "3": 19, "4": 0, "5": 4, "6": 6, "7 to 66": 27}, "modes_that_carry_the_most_heat": [{"branch": 3, "at": "q = (2/7, 0, 0)", "equivalent_wavevectors": 6, "frequency_cm-1": 49, "speed_km_per_s": 5.0, "lifetime_ps": 42, "percent_of_heat": 10.8}, {"branch": 2, "at": "q = (1/7, 1/7, 1/7)", "equivalent_wavevectors": 8, "frequency_cm-1": 23, "speed_km_per_s": 2.7, "lifetime_ps": 73, "percent_of_heat": 8.0}, {"branch": 1, "at": "q = (1/7, 1/7, 1/7)", "equivalent_wavevectors": 8, "frequency_cm-1": 23, "speed_km_per_s": 2.7, "lifetime_ps": 73, "percent_of_heat": 8.0}, {"branch": 3, "at": "q = (1/7, 1/7, 1/7)", "equivalent_wavevectors": 8, "frequency_cm-1": 43, "speed_km_per_s": 5.1, "lifetime_ps": 20, "percent_of_heat": 7.4}, {"branch": 6, "at": "q = (3/7, 1/7, 1/7)", "equivalent_wavevectors": 24, "frequency_cm-1": 78, "speed_km_per_s": 4.2, "lifetime_ps": 9.1, "percent_of_heat": 5.0}, {"branch": 1, "at": "q = (2/7, 2/7, 0)", "equivalent_wavevectors": 12, "frequency_cm-1": 36, "speed_km_per_s": 2.5, "lifetime_ps": 42, "percent_of_heat": 4.4}, {"branch": 5, "at": "q = (2/7, 2/7, 0)", "equivalent_wavevectors": 12, "frequency_cm-1": 67, "speed_km_per_s": 4.5, "lifetime_ps": 9.8, "percent_of_heat": 3.4}, {"branch": 2, "at": "q = (3/7, 1/7, 1/7)", "equivalent_wavevectors": 24, "frequency_cm-1": 42, "speed_km_per_s": 2.4, "lifetime_ps": 16, "percent_of_heat": 2.8}], "heat_capacity_weighted_anharmonic_linewidth_percent_of_frequency": 2.2, "cubic_forces_at_classical_thermal_displacements_percent_of_harmonic": 17, "four_phonon_percent_of_heat_carrying_phonons_scattering": 11, "tunnelling_percent_of_conductivity": 9}, "structure": {"origin_choice": 2, "cell": {"a": 10.188}, "sites": [["Tl", "16c", 0, 0, 0], ["Pt", "16d", 0.5, 0.5, 0.5], ["O", "8a", 0.125, 0.125, 0.125], ["O", "48f", 0.4153, 0.125, 0.125]], "relaxed_in": "r²SCAN", "starting_structure": "a calculated one from the Materials Project"}, "ground_state": {"method": "r²SCAN", "program": "dft", "energy_above_hull_meV_per_atom": 0, "magnetic_order": "none"}, "notes_on_the_results": {"notes": ["The conductivity would be 12% higher without four-phonon scattering, and unchanged in the relaxation-time approximation.", "Our own correction for the longest sound waves, which phono3py's mesh samples poorly, gives 17% of the conductivity.", "The grains' walls are taken to scatter every phonon. The conductivity in grains includes 0.46 W/(m K) of tunnelling, which was calculated again with the walls' scattering added to the modes' widths.", "Tunnelling isn't calculated again for the mean values without four-phonon scattering and with one isotope of each element, but is held at 0.46 W/(m K).", "By the fitted force constants, the lowest optical mode at Γ is 64 cm⁻¹, with 99% of its kinetic energy on Tl; and the lowest mode of the waves that double the cell, at L, is 62 cm⁻¹, moving the atoms mostly across the wavevector, with 87% of its kinetic energy on Tl. A mode can be low because its atoms are heavy, so these shares needn't show which atom is held most loosely.", "A separate calculation of its harmonic spectrum, by frozen waves, found no imaginary mode at its own wavevectors.", "The remaining notes are on the crystal's structure and ground state.", "In our tests on compounds of Rh, Ir, Pd, Pt or Au with oxygen or a halogen, so narrow a gap in r²SCAN was typically 45 to 65% narrower than HSE06's, which may itself be too wide."]}, "run_times": {"this_property": ["Drawing of randomly displaced supercells: 1 s on 4 vCPUs (AMD EPYC).", "r²SCAN single point, 36 runs: from 12 s (66 atoms, 9 k-points) to 47 s (110 atoms, 12 k-points) on 16 vCPUs (AMD EPYC), summing to 15 min.", "r²SCAN DFPT permittivity and Born charges with their ground state (22 atoms, 5×5×5 k-mesh, further k-points of its own for the field's response): 45 s on 16 vCPUs (AMD EPYC).", "phono3py and FourPhonon, phonon Boltzmann transport with three-phonon scattering and randomly sampled four-phonon processes, after a fit of force constants to given forces (22 atoms, 343 three-phonon q-points): 73 s on 16 vCPUs (Intel Xeon).", "Together these used 4.5 vCPU-hours."]}}